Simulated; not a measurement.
{"formula": "MgNb2Co3Sb3", "space_group": "Cc", "property": "spin–orbit splittings at the band edges", "method": {"name": "r²SCAN with spin–orbit coupling", "program": "dft", "known_error": "In our tests on 11 semiconductors with no atom heavier than tellurium, r²SCAN's split-off energies were typically 5% under the measured ones (in Carrier and Wei, arXiv:cond-mat/0403409), while its gaps are usually too narrow, and its spin splittings have had only one test against measurement (Sakano et al., arXiv:1205.3005)."}, "notes": ["The bands, and so the gap, were made self-consistent with spin–orbit coupling, with no atom moved.", "Coordinates of k are in the reciprocal axes of the conventional cell."], "caution": "The crystal's structure or ground state is in some doubt; see the notes after the results.", "values": {"r²SCAN_gap_without_the_coupling_eV": 1.1, "r²SCAN_gap_with_the_coupling_eV": 1.1, "valence_top_at": "near k = (0.61, 0.08, −0.07)", "conduction_bottom_at": "zone-boundary point k = (0, 1, 0)", "valence_spin_splitting_meV": 6, "conduction_spin_splitting_meV": 0, "conduction_spin_splitting_coefficient_α_eV_Å": 0.09}, "structure": {"cell": {"a": 7.275, "b": 12.602, "c": 7.273, "beta": 109.48}, "sites": [["Mg", "4a", 0, 0.0851, 0], ["Nb", "4a", 0.0005, 0.251, 0.5056], ["Nb", "4a", 0.0061, 0.4167, 0.0054], ["Co", "4a", 0.364, 0.4067, 0.1144], ["Co", "4a", 0.3718, 0.2411, 0.6361], ["Co", "4a", 0.3947, 0.0834, 0.1361], ["Sb", "4a", 0.2441, 0.0792, 0.755], ["Sb", "4a", 0.2502, 0.2475, 0.2569], ["Sb", "4a", 0.2619, 0.4189, 0.7494]], "relaxed_in": "r²SCAN", "starting_structure": "a calculated one from the Open Quantum Materials Database"}, "ground_state": {"method": "r²SCAN", "program": "dft", "energy_above_hull_meV_per_atom": 0, "magnetic_order": "none"}, "notes_on_the_results": {"notes": ["Without the coupling, neither edge is a threefold level that lies clear of the other bands, so no split-off energy is given.", "Spins at the valence edge: the band's two branches lie 6.0 meV apart. The edge is a valley away from the k-points at which time reversal makes them meet, so it has no linear coefficient.", "Spins at the conduction edge: the band's two branches lie within 1 meV of each other. Near the zone-boundary point k = (0, 1, 0) they part by 2αk, with a linear coefficient α of 0.09 eV Å along [0 1 0], 0.07 roughly along [2 0 3], and next to nothing at right angles to both. The spins turn the opposite way to k as k goes round the point, in Dresselhaus's pattern. Their component along any one axis makes up at most 62% of their squared length, with each direction of k weighted by its splitting squared. Rashba's pattern makes up 2% of the spins' squared length, with the same weights.", "The remaining notes are on the crystal's structure and ground state.", "Without spin–orbit coupling, a narrow gap in r²SCAN of a compound of Sb, Te, Hg or Tl can be too wide as well as too narrow."]}, "run_times": {"this_property": ["r²SCAN+SOC single point with band energies (18 atoms, 36 k-points, with a search for the band edges over many further k-points): 2.3 min on 16 vCPUs (AMD EPYC)."]}}